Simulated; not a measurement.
{"formula": "PuO2(SO4)", "space_group": "P2_1/c", "property": "relaxed structure and formation energy", "method": {"name": "r²SCAN", "program": "dft", "known_error": "On compounds of Pa to Cm in our tests, with or without rVV10, it missed over 50 measured formation enthalpies by 0.07 to 0.08 eV per atom and 147 volumes by 2.2% on average."}, "notes": ["The values with spin–orbit coupling rest on a further run, with no atom moved and the spins started along c. All the others leave it out. With Pa to Cm we haven't tested the coupling's effect on the formation energy against measurement, and it can differ much between functionals and between programs.", "The hull is built from a list of measured and predicted phases of these elements, in the same method. Most of those were relaxed by a learned potential and then loosely by DFT, which in a few left the potential's cell as it was.", "In our tests the cohesive energies of Th to Cm missed by up to 1 eV per atom.", "The density takes Pu's mass number as 244.", "A label such as O1 counts that element's sites, in the structure's order.", "A partly filled 5f shell has several states in r²SCAN, and a calculation can end in one that is up to 0.1 eV per atom above the lowest, with another gap and another ranking of the magnetic orders.", "The moments on plutonium are the spins alone, without the orbital moment, which opposes the spin and is usually as large or larger. The real moments on plutonium, and their order, may be quite different, or they may vanish.", "Plutonium has no stable isotope, so this crystal is radioactive.", "r²SCAN can choose the wrong magnetic order, or give one to a crystal that really has none."], "caution": "Some of these results are doubtful; see the notes after them.", "values": {"formation_energy_eV_per_atom": -2.103, "energy_above_hull_meV_per_atom": 0, "cohesive_energy_eV_per_atom": 5.01, "band_gap_eV": 1.67, "gap_is_direct": false, "least_direct_gap_eV": 1.7, "density_g_per_cm3": 4.73, "volume_Å3_per_atom": 16.34, "magnetic_order": "ferromagnetic", "kind_of_order_is_decided_in_this_method": false, "net_moment_μB_per_formula_unit": 2.0, "formation_energy_with_spin_orbit_eV_per_atom": -2.135, "band_gap_with_spin_orbit_eV": 1.61, "dimensions_of_bonding": 3, "is_polar": false, "nearest_neighbours_Å": {"S–O": 1.47, "Pu–O": 1.72}, "neighbours": {"Pu": "7 O (2 at 1.72 to 1.75, 4 at 2.33 to 2.36 and 1 at 2.77 Å, the nearest two 179° apart)", "S": "4 O (1 at 1.47 and 3 at 1.48 Å)", "O1": "2 Pu at 1.75 and 2.77 Å (153° apart)", "O2, O4, O5 and O6": "1 S at 1.47 to 1.48 Å and 1 Pu at 2.33 to 2.36 Å", "O3": "1 Pu at 1.72 Å"}, "lowest_mixture_of_other_formulas": [{"formula": "PuS2O9", "space_group": "P-1", "share_of_atoms": 0.75, "formation_energy_eV_per_atom": -1.813, "structure_is_by_analogy": true}, {"formula": "PuO2", "space_group": "Fm-3m", "share_of_atoms": 0.188, "formation_energy_eV_per_atom": -3.581, "structure_is_from": "the Materials Project"}, {"formula": "O2", "space_group": "C2/m", "share_of_atoms": 0.062, "formation_energy_eV_per_atom": -0.028, "structure_is_from": "the Materials Project"}], "energy_above_that_mixture_meV_per_atom": -70}, "structure": {"cell": {"a": 6.71, "b": 7.005, "c": 11.586, "beta": 106.24}, "sites": [["Pu", "4e", 0.1854, 0.2104, 0.3293], ["S", "4e", 0.2753, 0.5508, 0.108], ["O", "4e", 0.0678, 0.4724, 0.7313], ["O", "4e", 0.1257, 0.7028, 0.1132], ["O", "4e", 0.3031, 0.1129, 0.9282], ["O", "4e", 0.22, 0.1286, 0.6588], ["O", "4e", 0.2679, -0.0195, 0.4807], ["O", "4e", 0.4858, 0.6089, 0.1767]], "relaxed_in": "r²SCAN", "before_relaxation": {"source": "a guess, made by putting other elements into another crystal's structure, and relaxing or resizing it with learned potentials", "left_out_as_compressed": true, "compared_with": "the relaxed cell, which is over 3% larger"}}, "notes_on_the_results": {"notes": ["DFT reaches this structure both by itself and after a learned potential has taken the relaxation's first steps. No distortion of lower symmetry was looked for, except any that an order of spins or orbitals brings, so the crystal may be unstable against one.", "The lowest orders that were compared lie within 1 meV per magnetic atom of each other, so in this method the crystal would order only below about 10 K, if at all, unless other pairs of spins couple more strongly.", "The crystal's relaxation moved far from the starting structure.", "Through its 7 O, Pu shares corners with 2 Pu and 4 S. Through its 4 O, S shares corners with 4 Pu.", "The formation energy is relative to distorted δ-Pu (not its usual form, antiferromagnetic in r²SCAN, unlike the real metal), orthorhombic S₈ and O₂ molecules.", "Another structure of this formula, one built by analogy with a form of USO₆, in space group P2_1/c too, lies 1 meV per atom above the crystal, which counts as a tie, and has nearly the same volume.", "The magnetic order is undecided, since the lowest states are too close to rank with confidence.", "The gap depends on the order: in r²SCAN and on the same k-points, another state, with opposed spins and no net moment, has a gap that is 0.07 eV wider.", "The band gap is indirect, from a point near k = (0.29, 0, −0.03) to Γ. At their nearest, the two edges' k-points lie 0.28 Å⁻¹ apart. Both edges of the gap belong to the majority spin. The least direct gap within one spin lies at a point near k = (0.18, 0, 0.07). r²SCAN puts the filled 5f levels of plutonium too high and the empty ones too low, so the real gap may be much wider than r²SCAN's, as it was by 1.5 to 2 eV in our tests of three dioxides. Here k is in the reciprocal axes of the conventional cell."]}, "run_times": {"relaxation_and_ground_state": ["The learned potential PET-OMat, first guess at the structure, which DFT may not use (32 atoms): 14 s on 4 vCPUs (AMD EPYC).", "r²SCAN single point, 32 runs (spin-polarised): from 14 s (32 atoms, 18 k-points, light settings) to 6.7 min (32 atoms, 72 k-points) on 16 vCPUs, summing to 44 min.", "r²SCAN single point, 4 runs (32 atoms, 12 k-points, light settings): from 14 s to 77 s (spin-polarised) on 4 vCPUs (AMD EPYC), summing to 3.1 min.", "r²SCAN relaxation, 6 runs (32 atoms, spin-polarised): from 23 s (12 k-points, 2 steps) to 17 min (24 k-points, 26 steps) on 16 vCPUs, summing to 32 min.", "r²SCAN single point with band energies, 4 runs (32 atoms, spin-polarised): from 41 s (12 k-points, bands at 14 k-points) to 2.8 min (72 k-points, bands at 37 k-points) on 16 vCPUs, summing to 7.0 min.", "r²SCAN+SOC single point with band energies (32 atoms, 12 k-points, bands at 14 k-points): 3.0 min on 16 vCPUs (AMD EPYC).", "Together these used 23 vCPU-hours."]}}